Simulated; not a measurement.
{"formula": "Bi2WO6", "space_group": "Pca2_1", "property": "vacancy", "of": {"defect": "W vacancy", "charge": 0}, "method": {"name": "r²SCAN supercell, relaxed in a fixed cell", "program": "dft", "known_error": "In 25 pure metals the vacancy's energy was 0.3 eV from the measured one on average and up to 1.1 eV off, and five vacancies other than O's in compounds with a gap were 0.2 to 1.1 eV too low; no alloy or metallic compound was checked, and of magnetic compounds only two oxides, whose O vacancies were 0.3 and 0.9 eV too high."}, "notes": ["Those differ slightly, which adds to the error of any difference between the runs, and can by itself fail a check.", "It is in a supercell of 144 atoms that repeats every 11.0 Å.", "In the compound the chemical potential of W is at most its element's, and wherever it is lower, the vacancy costs less by as much.", "Only the neutral defect was calculated, though in a crystal with a gap a charged one may cost less.", "The values leave out spin–orbit coupling."], "caution": "Some of these results are doubtful; see the notes after them.", "values": {"formation_energy_with_its_atom_put_in_its_element_eV": 13.2, "element_as": "bcc W (space group Im-3m)", "change_of_net_moment_muB": 0.0}, "structure": {"cell": {"a": 5.48, "b": 16.569, "c": 5.5}, "sites": [["Bi", "4a", 0.0228, 0.0768, 0], ["Bi", "4a", 0.0242, 0.5768, 0.4917], ["W", "4a", -0.0042, 0.7503, 0.0297], ["O", "4a", 0.0701, 0.1422, 0.6092], ["O", "4a", 0.0755, 0.643, 0.0977], ["O", "4a", 0.2149, 0.7694, 0.7952], ["O", "4a", 0.2283, 0.2688, 0.8498], ["O", "4a", 0.2356, 1.0003, 0.2863], ["O", "4a", 0.2352, 0.5005, 0.7766]], "relaxed_in": "r²SCAN", "starting_structure": "a measured one from the Crystallography Open Database"}, "ground_state": {"method": "r²SCAN", "program": "dft", "energy_above_hull_meV_per_atom": 0, "magnetic_order": "none"}, "notes_on_the_results": {"notes": ["With no atom moved, it would take 21.98 eV in a run without spin, and perhaps far less with spin.", "Relaxing moves the nearest atoms: 4 O by between 1.33 Å inwards and 0.38 Å outwards. That counts only the distance from the site, and the whole move is up to 2.24 Å. The distances that shorten by 0.4 Å or more, to under 3.6 Å, are 1 O–W from 2.17 to 1.75 Å, 1 O–O from 3.65 to 1.27 Å, 1 O–O from 2.75 to 1.30 Å, 1 Bi–O from 3.52 to 2.97 Å, 1 Bi–O from 3.53 to 3.10 Å, 1 O–W from 4.82 to 3.48 Å and 4 more, which may include new bonds.", "The crystal's gap in r²SCAN is 2.57 eV, and the vacancy leaves 2.0 empty states in it, about 0.4 eV above the valence band.", "Many real oxides, nitrides and halides trap a hole on one or two anions beside a cation's vacancy, and a functional without exact exchange tends to spread it. So such a vacancy's empty levels may lie much deeper in the gap, and nothing here shows that it is a shallow acceptor.", "A learned potential (PET-OMat) gave DFT its first guess. It also pushed the atoms around this vacancy to look for other minima, and the lowest that it reached in that way led DFT to the form that counts. Such a search can miss a still lower one. Six further starting structures for DFT had a new bond or two between the vacancy's anions. Those gave no clearly lower form. Also relaxed: the same site from a starting structure with bonded anions, 0.65 eV higher (its largest move is O's 2.00 Å, its shortest new contact is O–O at 1.35 Å and its highest filled level lies about 0.5 eV above the valence band); the same site from a starting structure with bonded anions, 0.81 eV higher (its largest move is O's 1.80 Å, its shortest new contact is O–O at 1.41 Å and its highest filled level lies about 0.6 eV above the valence band); the same site from a starting structure with bonded anions, 1.26 eV higher (its largest move is O's 1.48 Å and its shortest new contact is O–O at 1.21 Å); the same site from a starting structure with bonded anions, 1.68 eV higher; the same site from a starting structure with bonded anions, 2.03 eV higher; the same site from a starting structure with bonded anions, 2.79 eV higher; the same site from the undistorted crystal, 3.07 eV higher.", "The remaining notes are on the crystal's structure and ground state.", "Without spin–orbit coupling, a wide gap in r²SCAN of an oxide of Bi is typically within about 10% of the measured edge of absorption."]}, "run_times": {"this_property": ["Choice of a supercell: 2 s on 16 vCPUs (AMD EPYC).", "The learned potential PET-OMat, relaxations of a supercell with a vacancy (143 atoms, 1 defect position): 7.1 min on 16 vCPUs (Intel Xeon).", "r²SCAN relaxation in a fixed cell, 11 runs (4 k-points): from 1.8 min (143 atoms, spin-polarised, 2 steps) to 8.8 min (143 atoms, 40 steps) on 16 vCPUs (AMD EPYC), summing to 53 min.", "r²SCAN single point, 19 runs: from 24 s (36 atoms, 48 k-points) to 3.6 min (143 atoms, 4 k-points, spin-polarised) on 16 vCPUs (AMD EPYC), summing to 37 min.", "r²SCAN single point (36 atoms, 16 k-points): 53 s on 4 vCPUs (AMD EPYC).", "r²SCAN single point (143 atoms, 4 k-points, spin-polarised): 5.0 min on 16 vCPUs (AMD EPYC).", "Together these used 27 vCPU-hours.", "Its runs, timed or not, include those on the perfect crystal, but not any shared ones behind its element's energy."]}}